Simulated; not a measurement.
{"fragment": "Ti(CH3)", "formula": "TiCH3", "face": "TiSi(210)", "about": "Part of a network of reactions for the thermal atomic layer deposition of TiSi on itself. The slab was cut from the crystal at rev-vdW-DF2's lattice (a = 6.520, b = 3.632, c = 4.994 Å), and is 8.2 Å thick, with its lowest 56% of atoms held and Si outermost. In rev-vdW-DF2 it had the lowest surface energy of 38 endings of 9 low-index faces that aren't polar, each in its smallest cell, at chemical potentials midway between those of the film's equilibria with its two neighbouring solids. In rev-vdW-DF2's tests of this slab with Cl, CO and an adatom, a finer k-mesh than the energies' moved an energy of adsorption by up to 0.005 eV (0.3%), a wider cell (where the site was the same) by 0.006 eV (0.4%), and more held layers by 0.03 eV (1.6%), where the percentages are of those energies' mean size.", "method": "Plane-wave PAW DFT. rev-vdW-DF2 made the structures and vibrations, from starts that learned potentials proposed, and r²SCAN+rVV10, optB88-vdW and RPBE are single points on those structures. optB88-vdW is close kin to rev-vdW-DF2, so their agreement shows little, and RPBE has no dispersion, so it binds large fragments too weakly. A star marks what is adsorbed. Each fragment is alone in its cell on a clean face, where a film that grows is crowded and rough. Energies are electronic, with no zero-point energy unless they say so. The slab is Ti32Si32, with its lowest 36 atoms held, in a cell of 0.97 nm² by 25 Å, with a dipole correction. Its k-mesh is 2×2 shifted for structures and 3×3 shifted for energies, which are extrapolated from a Gaussian smearing of 0.2 eV. Each energy had a search for lower electronic states. rev-vdW-DF2's also tested for a magnet, and the other methods have spin only where it found one. Free molecules and solids were relaxed in rev-vdW-DF2 too, in cells and meshes of their own, and each method has one cutoff for them and the slab. Atoms count as bonded within 1.22 times the sum of their covalent radii plus 0.1 Å, and hollows of different stacking aren't told apart. Wavenumbers are with the slab held still, so by the reduced mass the stretch of a bond to one of its atoms is too low, by up to about half where that atom is much the lighter.", "search": "The learned potential PET-MAD relaxed 40 starts, which were made by docking it at random sites. It then tried 16 changes to the lowest. Another learned potential relaxed 96 more starts. DFT relaxed 5 of the proposed structures.", "known_errors": ["Against 9 binding energies of H, O and small molecules on Ru, Rh and Ir, derived from measurements, the mean absolute error was 0.33 eV (29% of the mean size) in rev-vdW-DF2, 0.49 (43%) in r²SCAN+rVV10, 0.33 (29%) in optB88-vdW and 0.29 (25%) in RPBE. In rev-vdW-DF2, all of them were too strong. RPBE's error is mostly that of NH₃ and two alkanes, which it binds too weakly or not at all. In rev-vdW-DF2, 7 differences between them of over 0.2 eV (0.61 on average) were 25% off, and 100% had the right sign. So rev-vdW-DF2 missed our pass mark (0.2 eV and 25%, with differences under 50% off and 85% right in sign). Trends between faces are barely tested. No measured case had a halogen, a precursor or a large ligand, or was on Mo or a compound.", "In all 26 whole reactions that were checked against tabulated enthalpies (of metal halides, carbonyls and RuO₄), all four methods put the way from the gaseous precursor to the film too far uphill, by a mean 1.6 to 1.9 eV a molecule (47% to 57% of the mean size). Their spread doesn't show this error, and how it's shared among the steps is unknown.", "A random 75 early fragments were searched again, about three times as hard and from another seed. In rev-vdW-DF2 that found a state over 0.1 eV lower (3% of a mean formation energy) in 6 of them, by at most 0.8 eV. The larger ones among them had had about 50 to 65 starts on PET-MAD, where later ones have 112."], "formation_energy_eV": {"reaction": "Ti(solid) + CH4(g) → Ti(CH3)* + 0.5 H2(g)", "rev-vdW-DF2": 0.8, "r²SCAN+rVV10": 0.72, "optB88-vdW": 0.81, "RPBE": 1.19, "range": "0.47 eV, 53% of their mean size (0.09 eV without RPBE)", "signs": "agree"}, "in_rev-vdW-DF2": {"bonded": "Ti to 2 Si and 3 Ti; C to 1 Ti", "bonds_to_the_slab_Å": {"Ti1–Si(s)": [2.38, 2.76], "Ti1–Ti(s)": [2.88, 2.91, 2.94], "C2–Ti(s)": [2.41]}, "own_bonds_Å": {"Ti1–C2": 2.1, "C2–H3": 1.11, "C2–H4": 1.12, "C2–H5": 1.11}, "bader_charge_e": 0.41, "bader_charges_e": {"Ti1": 0.98, "C2": -0.56, "H3": 0.03, "H4": -0.03, "H5": -0.01}, "work_function_eV": {"clean": 4.59, "with_it": 3.87}, "d_band_centre_of_the_bonded_atoms_when_clean_eV": 1.03, "moment_of_the_cell_μB": 0.45, "largest_move_of_a_slab_atom_Å": 0.4, "wavenumbers_cm-1": "86 124 158 236 262 308 379 505 528 1138 1334 1353 2774 2861 2910", "poses_and_their_eV_above_it_on_the_structures_mesh": [["Ti to 2 Si and 3 Ti; C to 1 Ti", 0.0], ["Ti to 3 Si and 2 Ti; C to 1 Ti", 0.1], ["Ti to 2 Si and 3 Ti; C to 1 Ti", 0.19], ["Ti to 2 Si and 2 Ti; C to 1 Ti", 0.21]], "structure_Å": "Ti1 0.00 0.00 1.27; C2 0.84 -1.74 2.09; H3 1.42 -2.68 2.03; H4 1.46 -1.05 2.72; H5 -0.10 -1.98 2.64; Si(s) -0.42 -0.35 -1.04; Ti(s) 1.86 0.84 -0.81; Ti(s) -0.98 2.19 -0.44; Ti(s) 1.22 -2.11 -0.26; Si(s) -2.51 0.14 0.14"}, "run_times": ["a search for a fragment's poses with the learned potential PET-MAD (69 atoms): 138 s on 16 vCPUs (AMD EPYC).", "relaxations with a learned potential, and not DFT (69 atoms): 11 s on one shared H100.", "rev-vdW-DF2 relaxation of a slab, 6 runs (64 to 69 atoms): 52 to 372 s each on 16 vCPUs (AMD EPYC, Intel Xeon).", "rev-vdW-DF2 single point on a slab, with a search for lower electronic states, 4 runs (64 to 69 atoms): 60 to 501 s each on 16 vCPUs (AMD EPYC, Intel Xeon).", "r²SCAN+rVV10 single point on a slab, with a search for lower electronic states, 2 runs (64 to 69 atoms): 346 to 878 s each on 16 vCPUs (Intel Xeon).", "optB88-vdW single point on a slab, with a search for lower electronic states, 2 runs (64 to 69 atoms): 72 to 478 s each on 16 vCPUs (Intel Xeon).", "RPBE single point on a slab, with a search for lower electronic states, 2 runs (64 to 69 atoms): 32 to 180 s each on 16 vCPUs (AMD EPYC, Intel Xeon).", "rev-vdW-DF2 force constants of an adsorbate by finite differences in the DFT code (69 atoms): 1,184 s on 16 vCPUs (Intel Xeon)."]}